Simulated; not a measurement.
{"formula": "Cu2InGaTe4", "space_group": "I-42m", "property": "band gap under pressure", "method": {"name": "r²SCAN+rVV10, from cells of slightly less and more volume with the shape and atoms relaxed, at 0 K", "program": "dft", "known_error": "In our tests of r²SCAN on nine mostly stiff crystals without moments, the gap's dE/d ln V was on average 1.0 eV from the measured one and its dE/dP 7 meV per GPa, though a soft crystal's error per GPa can be many times that."}, "notes": ["The remaining notes are on the crystal's structure and ground state.", "The ground state's two gaps alone don't show whether spin–orbit coupling has inverted the bands.", "r²SCAN+rVV10 puts Cu's and Ag's filled d levels too high, so such a compound's gap is typically 0.6 to 1.1 eV too narrow, and can close.", "With spin–orbit coupling a gap in r²SCAN+rVV10 is usually too narrow, unless the bands are inverted, so it needn't be nearer the real one than the gap without."], "caution": "Some of these results are doubtful; see the notes after them.", "values": {"gap_slope_with_pressure_meV_per_GPa": 34.5, "gap_slope_with_log_volume_eV": -1.9, "least_direct_gap_slope_with_log_volume_eV": -3.38, "hydrostatic_bulk_modulus_GPa": 55.1}, "structure": {"cell": {"a": 6.108, "c": 12.147}, "sites": [["Cu", "4d", 0, 0.5, 0.25], ["In", "2a", 0, 0, 0], ["Ga", "2b", 0, 0, 0.5], ["Te", "8i", 0.2376, 0.2376, 0.3631]], "relaxed_in": "r²SCAN+rVV10", "starting_structure": "a calculated one from the Alexandria database"}, "ground_state": {"method": "r²SCAN+rVV10", "program": "dft", "energy_above_hull_meV_per_atom": 4, "band_gap_eV": 0.29, "band_gap_with_spin_orbit_eV": 0.12, "magnetic_order": "none"}, "notes_on_the_results": {"notes": ["With 1% less and more volume (steps of 0.01 in ln V), and the shape and atoms relaxed, the pressure changes by +0.56 and −0.54 GPa, which is a bulk modulus of 55.1 GPa. Each 1% of volume changes a by 0.34% and c by 0.33%.", "The r²SCAN+rVV10 gap changes by +19 meV when squeezed and by −19 meV when stretched, so dE/d ln V is −1.90 eV and dE/dP is 34.5 meV per GPa.", "The least direct gap changes by +34 meV when squeezed and by −34 meV when stretched, so its dE/d ln V is −3.38 eV and its dE/dP is 61.3 meV per GPa.", "Spin–orbit coupling more than halves the gap in r²SCAN+rVV10, so these values, which leave it out, may be far off."]}, "run_times": {"this_property": ["r²SCAN+rVV10 relaxation in a fixed cell, 5 runs (8 atoms, 200 k-points): from 8 s (1 step) to 43 s (3 steps) on 16 vCPUs, summing to 2.1 min.", "r²SCAN+rVV10 single point with band energies, 2 runs (8 atoms, 5×5×5 k-mesh, bands at 70 k-points): 24 to 25 s each on 4 vCPUs (AMD EPYC).", "r²SCAN+rVV10 single point with band energies (8 atoms, 5×5×5 k-mesh, bands at 70 k-points): 25 s on 16 vCPUs (AMD EPYC).", "Together these used 44 vCPU-minutes."]}}